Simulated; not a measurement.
{"formula": "Rb6Cl5", "space_group": "C2/m", "property": "barrier to an ion's migration", "of": {"ion": "Rb", "charge": 1, "mechanism": "vacancy", "path": "the easiest that leads in all three directions"}, "method": {"name": "r²SCAN+rVV10 in a supercell, on paths from nudged elastic bands in the learned potential PET-OMat", "program": "The DFT code, with UPET 0.3.1 and ASE 3.30 for the paths", "known_error": "For vacancies of singly charged cations in eleven crystals in our tests, plain r²SCAN missed measured barriers by 0.1 eV on average, and at worst by 0.3 eV; none of those tests was on a magnet."}, "notes": ["The barrier is the least energy, above the lowest form of one isolated vacancy, at which the hops that were found join into one network in three directions. The energy to make the vacancy, its binding to other defects, and zero-point motion are left out.", "The potential's own figures come from structures that the learned potential PET-OMat relaxed and DFT didn't. The potential was trained on PBE, and has no notion of charge.", "The limiting hop is that of DFT's path, and needn't be the one that sets the potential's own barrier.", "An element's sites are numbered in the order in which the structure lists them.", "The search follows a limited number of forms and hops, and can miss a lower path.", "Fixed settings of the search for hops, unless a run says otherwise: BFGS relaxes the defect's forms to 0.015 eV/Å or for 150 steps, whichever comes first. Each hop is first relaxed halfway along, in up to 5 of the roomiest ways past the atoms in between. Only hops that may bear on a barrier, and a few more, get a band, by one of those ways. Another way gets one only if its middle lies below that band's top, so a lower way can be missed. A band starts with 5 to 9 images between its ends, and has springs of 1 eV/Å² and the improved tangent. FIRE moves it to 0.3 eV/Å or for 25 steps, and then, with its top image climbing and looser limits for the others, to 0.04 eV/Å or for 80 steps. A band that passes a resting place is split there. A top image that hasn't settled is then moved on its own, by BFGS. A hop is given up if its ends relax to other places, if over 0.12 eV/Å is left on its top image, or if an atom jumps over 2.2 Å between images. In a larger cell BFGS relaxes each form and saddle to 0.01 eV/Å or for 110 steps, with a saddle kept from moving along its unstable mode, or along its band if none is found. It counts as lost there if its fastest atom's distance to one of its 4 nearest neighbours changes by over 0.3 Å. Any band still running 120 minutes into the search is stopped, and so is any relaxation at 180 minutes.", "Fixed settings of the denser bands in PET-OMat: up to 12 hops that still have no saddle, and may decide the easiest path or the barrier that was asked for, get such bands from two starts, and keep the lower. Those have 7 to 35 images between their ends, whatever number the run has set, and springs of 5 eV/Å². FIRE moves them whole for up to 250 steps, and only then do their top images climb, by BFGS. They are given up 220 minutes into the search, and in this potential the search's other two limits on time are 180 minutes longer than usual.", "Fixed settings of DFT's correction of a hop: it takes up to 10 quasi-Newton steps, which start from the potential's force constants and move no atom over 0.2 Å. They end once the next is predicted to change the energy by under 0.02 eV, or 0.06 after the last that is allowed, and that change is added. A saddle whose first forces reach 0.15 eV/Å (rms) is also tested by a step off it, if any step is left.", "The remaining notes are on the crystal's structure and ground state.", "r²SCAN+rVV10 can choose the wrong magnetic order, or give one to a crystal that really has none."], "caution": "Some of these results are doubtful; see the notes after them.", "structure": {"cell": {"a": 8.063, "b": 13.963, "c": 8.063, "beta": 109.5}, "sites": [["Rb", "4i", 0.2481, 0, 0.7521], ["Rb", "8j", 0.2486, 0.1678, 0.2492], ["Cl", "2a", 0, 0, 0], ["Cl", "4g", 0, 0.3329, 0], ["Cl", "4h", 0, 0.1665, 0.5]], "relaxed_in": "r²SCAN+rVV10", "starting_structure": "a calculated one from the Alexandria database"}, "values": {"barrier_in_all_three_directions_eV": 0.57, "hops_calculated_in_DFT": [{"between": "Rb2 and Rb2", "length_Å": 4.67, "direction": "along [101]", "saddle_above_the_lowest_form_eV": 0.49}, {"between": "Rb2 and Rb1", "length_Å": 4.69, "saddle_above_the_lowest_form_eV": 0.51}, {"between": "Rb2 and Rb1", "length_Å": 4.68, "direction": "in the bc plane", "saddle_above_the_lowest_form_eV": 0.53}, {"between": "Rb2 and Rb1", "length_Å": 4.64, "saddle_above_the_lowest_form_eV": 0.55}, {"between": "Rb2 and Rb2", "length_Å": 4.64, "direction": "in the ab plane", "saddle_above_the_lowest_form_eV": 0.56}, {"between": "Rb2 and Rb2", "length_Å": 4.63, "direction": "along [101]", "saddle_above_the_lowest_form_eV": 0.57}, {"between": "Rb2 and Rb2", "length_Å": 4.69, "direction": "along b", "saddle_above_the_lowest_form_eV": 0.57}, {"between": "Rb2 and Rb1", "length_Å": 4.64, "direction": "in the bc plane", "saddle_above_the_lowest_form_eV": 0.58}, {"between": "Rb1 and Rb1", "length_Å": 4.66, "direction": "along [101]", "saddle_above_the_lowest_form_eV": 0.6}, {"between": "Rb2 and Rb1", "length_Å": 4.64, "direction": "along b", "saddle_above_the_lowest_form_eV": 0.61}, {"between": "Rb2 and Rb2", "length_Å": 4.63, "saddle_above_the_lowest_form_eV": 0.62}, {"between": "Rb2 and Rb2", "length_Å": 4.64, "saddle_above_the_lowest_form_eV": 0.64}], "energy_above_the_lowest_form_eV": {"Rb2": 0.0, "Rb1": 0.0}, "neighbours_of_the_moving_ion": {"at_the_limiting_saddle": "2 Cl at 3.00 Å, 4 more Cl at 3.77 to 3.98 Å and 4 Rb at 4.03 to 4.16 Å", "nearest_other_atom_there": "Rb at 5.42 Å", "nearest_Cl_there_had_they_not_moved": "2.31 to 2.34 Å", "nearest_Cl_when_it_is_on_its_lattice_site": "5 at 3.29 Å"}, "by_the_learned_potential_alone": {"barrier_in_all_three_directions_without_size_correction_eV": 0.54, "energies_along_the_limiting_hop_without_size_correction_eV": [0.0, 0.11, 0.31, 0.47, 0.53, 0.46, 0.3, 0.11, 0.0], "limiting_hop_bows_by_Å": 0.0}}, "ground_state": {"method": "r²SCAN+rVV10", "program": "dft", "energy_above_hull_meV_per_atom": 36, "magnetic_order": "ferromagnetic", "kind_of_order_is_decided_in_this_method": false}, "notes_on_the_results": {"notes": ["The supercell has 55 atoms and repeats every 13.2 Å, with the crystal's lattice held. The vacancy is made by removing Rb⁺, against a uniform background charge, so no polaron goes with it. The crystal's gap is too narrow to tell whether the vacancy keeps that charge, or passes some of it to the bands.", "As the potential relaxes it in this supercell, without DFT, the vacancy is lowest at Rb2. It is 0.02 eV higher at Rb1.", "The barrier isn't corrected for the strain between the defect and its periodic copies, which is often worth 0.1 eV. The potential's correction, from a cell of 275 atoms (21.3 Å), wasn't applied, since not every form and saddle could be followed into that cell.", "The supercell's net moment is 4.8 μB with the vacancy at rest, and 4.7 at the saddle. Each was started from one pattern of spins, and other states of the spins or orbitals, which weren't searched, could shift the barrier.", "On the potential's vacancy and saddle, r²SCAN+rVV10 found forces of 0.04 eV/Å (rms). Relaxing them in r²SCAN+rVV10 moved atoms by up to 0.10 Å. That took 1 step for the vacancy and 1 step for the saddle.", "Of 21 candidate hops, the potential has a finished band for 13. With no correction for the cell's size, it has the limiting hop's top at 0.53 eV. The lowest hop that this calculation left to the potential is one from Rb1 to Rb1, of 4.65 Å along [101], with its top at 0.61 eV. Those with no finished band include one from Rb2 to Rb2, of 6.58 Å along [1 0 −1], whose roughly relaxed middle lies at 1.25 eV.", "The easiest path, which crosses the crystal along a, takes 0.55 eV, by a calculation that rests partly on structures which only the potential relaxed.", "To the potential this lattice is squeezed, with a mean pressure of 1.0 GPa, which can shift its own values. PET-OMat takes no spins as input, and learned mostly from parallel ones.", "In the supercell the potential has 0.52 eV for the saddle that limits its own easiest path, and on the same structures, with no atom moved, a second potential, MACE-MPA-0, has 0.35 eV.", "The remaining notes are on the crystal's structure and ground state.", "The magnetic order is undecided, since a rougher run with opposed spins, which are slight within the atomic spheres, ended near or below parallel spins and wasn't followed up.", "In r²SCAN+rVV10, a gap as narrow as this crystal's is often half the real one, or less."]}, "run_times": {"this_property": ["The learned potential PET-OMat, relaxations and nudged elastic bands for a vacancy's hops, then single points of the smaller cell in MACE-MPA-0 (54 atoms, at least 13 paths, minima and saddles relaxed again with 274 atoms): 2.6 min on 16 vCPUs (AMD EPYC).", "The learned potential PET-OMat, finite-difference Hessian to precondition DFT's steps, 14 runs (54 atoms): 17 to 24 s each on 4 vCPUs (Intel Xeon), summing to 4.7 min.", "r²SCAN+rVV10 single point, 28 runs (54 atoms, 4 k-points, spin-polarised, charged cell): 27 to 71 s each on 16 vCPUs (Intel Xeon), summing to 21 min.", "Together these used 6.6 vCPU-hours."]}}